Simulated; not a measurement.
{"formula": "RaMoN3", "space_group": "C2/m", "property": "electric field gradients and quadrupole couplings", "method": {"name": "r²SCAN", "program": "dft", "known_error": "In our tests on 74 crystals, 83 quadrupole couplings of various elements lay typically 10% from the measured ones, and within 25% four times in five, though small ones can be far off."}, "notes": ["The gradients are for atoms at rest. Vzz is the tensor's principal value of largest size. A coupling is the size of eQVzz/h, for the isotope's tabulated quadrupole moment Q (Stone, IAEA, INDC(NDS)-0833, 2021). A site's number counts its element's sites in the structure's order.", "We haven't compared a gradient at Ra with measurement, so the known error doesn't cover it.", "The values leave out spin–orbit coupling.", "The remaining notes are on the crystal's structure and ground state.", "Nearly all the compounds of Ra from which the hull is built are copies of like elements' compounds, so a missing competing phase is likelier than usual."], "caution": "Some of these results are doubtful; see the notes after them.", "values": {"sites": {"Ra": {"Vzz_1e21_V_per_m2": -27.2, "asymmetry": 0.5}, "Mo": {"Vzz_1e21_V_per_m2": -11.3, "asymmetry": 0.52, "isotope": "95Mo", "quadrupole_coupling_size_MHz": 6.01, "highest_NQR_line_MHz": 1.72}, "N1": {"Vzz_1e21_V_per_m2": 1.56, "asymmetry": 0.57, "Vzz_axis": "along b", "isotope": "14N", "quadrupole_coupling_size_MHz": 0.77, "highest_NQR_line_MHz": 0.688}, "N2": {"Vzz_1e21_V_per_m2": 2.27, "asymmetry": 0.87, "Vzz_axis": "along b", "isotope": "14N", "quadrupole_coupling_size_MHz": 1.12, "highest_NQR_line_MHz": 1.08}, "N3": {"Vzz_1e21_V_per_m2": -5.12, "asymmetry": 0.82, "Vzz_axis": "at 87° to its shortest bond (to N)", "isotope": "14N", "quadrupole_coupling_size_MHz": 2.53, "highest_NQR_line_MHz": 2.42}}}, "structure": {"cell": {"a": 13.611, "b": 3.954, "c": 6.719, "beta": 105.02}, "sites": [["Ra", "4i", 0.1036, 0, 0.3184], ["Mo", "4i", 0.3376, 0, 0.1164], ["N", "4i", 0.1883, 0, 0.9814], ["N", "4i", 0.3525, 0, 0.3856], ["N", "4i", 0.4698, 0, 0.0621]], "relaxed_in": "r²SCAN", "starting_structure": "a guess, made by putting other elements into another crystal's structure, with its cell estimated from like compounds, by learned potentials and a fit to DFT's volumes"}, "ground_state": {"method": "r²SCAN", "program": "dft", "energy_above_hull_meV_per_atom": 37, "magnetic_order": "none"}, "notes_on_the_results": {"notes": ["By Löwdin's projections, N1's p orbital along the axis of Vzz holds 1.35 electrons, and the two across it 1.43 each on average; N2's p orbital along the axis of Vzz holds 1.29 electrons, and the two across it 1.35 each on average; N3's p orbital along the axis of Vzz holds 1.48 electrons, and the two across it 1.23 each on average. These counts move charge from anions to cations, so they compare only between sites with like neighbours, and to about 0.03 electron. In our tests such counts followed large changes of a gradient, but not always those of about 10%.", "Where the asymmetry is near 1, Vzz's sign and axis say little.", "The remaining notes are on the crystal's structure and ground state.", "At its size, the gap in r²SCAN is typically 20 to 40% too narrow, by our tests, and can be under half the real one."]}, "run_times": {"this_property": ["r²SCAN single point with electric field gradients (10 atoms, 225 k-points): 26 s on 4 vCPUs (Intel Xeon).", "r²SCAN single point (10 atoms, 225 k-points): 33 s on 4 vCPUs (Intel Xeon).", "Together these used 3.9 vCPU-minutes."]}}